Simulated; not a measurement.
{"formula": "La2Pd3Au", "space_group": "Fmmm", "property": "relaxed structure and formation energy", "method": {"name": "r²SCAN", "program": "dft", "known_error": "On alloys and other crystals with few anions or none in our tests, it missed measured formation enthalpies by 0.05 eV per atom and volumes by 1.5% on average. Its competing phases and elements may have used any of our builds. Put on one zero, their energies agreed within 0.13 meV per atom in nine of ten, but about one magnetic run in fifty ended in another state."}, "notes": ["The values with spin–orbit coupling rest on a further run, with no atom moved. All the others leave it out.", "The hull is built from a list of measured and predicted phases of these elements, in the same method. Most of those were relaxed by a learned potential and then loosely by DFT, which in a few left the potential's cell as it was.", "In our tests the cohesive energies of 22 transition metals missed by 0.4 eV per atom on average, and a compound carries its elements' errors in proportion.", "The states at the Fermi level are averaged over about 0.1 eV.", "A label such as La1 counts that element's sites, in the structure's order.", "The formation energy is relative to double hcp La, fcc Pd (ferromagnetic in r²SCAN, unlike the real metal; the moments lower that metal by about 10 meV per Pd atom) and fcc Au."], "structure": {"cell": {"a": 7.588, "b": 9.654, "c": 15.129}, "sites": [["La", "8f", 0.25, 0.25, 0.25], ["La", "8g", 0.248, 0, 0], ["Pd", "8i", 0, 0, 0.1535], ["Pd", "16m", 0, 0.2466, 0.4122], ["Au", "8i", 0, 0, 0.3303]], "relaxed_in": "r²SCAN", "before_relaxation": {"source": "a calculated one from the Alexandria database", "space_group": "Fmmm", "cell": {"a": 7.568, "b": 9.717, "c": 15.279}, "sites": [["La", "8f", 0.25, 0.25, 0.25], ["La", "8g", 0.248, 0, 0], ["Pd", "8i", 0, 0, 0.1541], ["Pd", "16m", 0, 0.2468, 0.4123], ["Au", "8i", 0, 0, 0.3306]]}}, "values": {"formation_energy_eV_per_atom": -0.815, "energy_above_hull_meV_per_atom": 63, "cohesive_energy_eV_per_atom": 4.75, "band_gap_eV": 0.0, "states_at_fermi_level_per_eV_per_atom": 0.48, "unenhanced_sommerfeld_coefficient_mJ_per_K2_per_mol_of_atoms": 1.12, "density_g_per_cm3": 9.52, "volume_Å3_per_atom": 23.09, "magnetic_order": "none", "formation_energy_with_spin_orbit_eV_per_atom": -0.816, "band_gap_with_spin_orbit_eV": 0.0, "states_at_fermi_level_with_spin_orbit_per_eV_per_atom": 0.48, "dimensions_of_bonding": 3, "is_polar": false, "nearest_neighbours_Å": {"Pd–Pd": 2.64, "Pd–Au": 2.68, "La–Pd": 2.99}, "neighbours": {"La1": "8 Pd (4 at 3.10 and 4 at 3.40 Å), 4 Au at 3.30 Å and 2 La at 3.79 Å", "La2": "10 Pd (2 at 2.99, 4 at 3.33 and 4 at 3.36 Å), 2 Au at 3.20 Å and 2 La at 3.76 and 3.83 Å", "Pd1": "2 Pd at 2.64 Å, 1 Au at 2.68 Å and 6 La (2 at 2.99 and 4 at 3.40 Å)", "Pd2": "2 Pd at 2.64 and 2.66 Å, 1 Au at 2.68 Å and 6 La (2 at 3.10, 2 at 3.33 and 2 at 3.36 Å)", "Au": "3 Pd at 2.68 Å and 6 La (2 at 3.20 and 4 at 3.30 Å)"}, "lowest_mixture_of_other_formulas": [{"formula": "LaPdAu", "space_group": "P-62m", "share_of_atoms": 0.5, "formation_energy_eV_per_atom": -0.896, "structure_is_by_analogy": true}, {"formula": "La3Pd5", "space_group": "Fdd2", "share_of_atoms": 0.333, "formation_energy_eV_per_atom": -0.879, "structure_is_by_analogy": true}, {"formula": "LaPd3", "space_group": "Pm-3m", "share_of_atoms": 0.167, "formation_energy_eV_per_atom": -0.82, "structure_is_from": "the Materials Project"}], "energy_above_that_mixture_meV_per_atom": 63}, "notes_on_the_results": {"notes": ["DFT reaches this structure both by itself and after a learned potential has taken the relaxation's first steps. No distortion of lower symmetry was looked for, except any that an order of spins or orbitals brings, so the crystal may be unstable against one.", "Another structure of this formula, one from Alexandria in space group Pnma, lies 13 meV per atom below the crystal. That structure has a formation energy of −0.827 eV per atom and 22.0 Å³ per atom, and is listed with 24 atoms in its primitive cell. On its own mesh of k-points, that structure's gap is zero in r²SCAN.", "No lower state came from starting with parallel or opposed spins."]}, "run_times": {"relaxation_and_ground_state": ["The learned potential PET-MAD, first guess at the structure, which DFT may not use (12 atoms): 11 s on 4 vCPUs (AMD EPYC).", "r²SCAN single point, 7 runs (12 atoms): from 8 s (128 k-points, light settings) to 21 s (128 k-points, spin-polarised, light settings) on 4 vCPUs (AMD EPYC), summing to 1.8 min.", "r²SCAN single point, 5 runs: from 9 s (12 atoms, 320 k-points) to 25 s (24 atoms, 64 k-points, spin-polarised, light settings) on 16 vCPUs, summing to 86 s.", "r²SCAN relaxation (12 atoms, 189 k-points, 11 steps): 18 s on 16 vCPUs (AMD EPYC).", "r²SCAN relaxation (12 atoms, 63 k-points, 6 steps): 22 s on 4 vCPUs (AMD EPYC).", "r²SCAN single point with band energies (12 atoms, 189 k-points, bands at 137 k-points): 10 s on 16 vCPUs (AMD EPYC).", "r²SCAN single point with density of states (12 atoms, 75 k-points, 600-point k-mesh for the density of states): 16 s on 16 vCPUs (Intel Xeon).", "r²SCAN+SOC single point with density of states (12 atoms, 75 k-points, 600-point k-mesh for the density of states): 2.4 min on 16 vCPUs (Intel Xeon).", "Together these used 83 vCPU-minutes."]}}